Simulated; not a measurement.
{"formula": "As2SeS2", "space_group": "P2_1/c", "property": "point defect", "of": {"defect": "F on Se's site"}, "method": {"name": "r²SCAN+rVV10 supercell at one k-point, searched from several starting structures in PBEsol, corrected for its size, and set against HSE06's band edges", "program": "VASP 6.6.1, with our DFT code for the band edges and the permittivity, and pydefect 0.10.1 for the correction", "known_error": "Twenty donors' levels were 0.15 eV from measured ones on average, but the seven deeper than 0.1 eV were 0.4 off and the worst 1.4; formation energies were 0.5 eV off for Schottky and Frenkel pairs, nearly all in halides, and a like calculation of neutral oxygen vacancies was 0.8 eV off."}, "notes": ["Charges from +1 to −1 were calculated, in a supercell of 60 atoms whose images lie 9.5 Å apart. There, at one mean-value k-point, away from Γ, VASP relaxed eleven defect structures with PBEsol, and then, with r²SCAN+rVV10, the best at each charge that the defect held. A relaxation stops, often at its first step in the second functional, once it is predicted to gain under 4 meV more in the first or 8 meV in the second, and that gain is counted. One that runs out of steps may have up to 50 meV left. The size correction (after Kumagai and Oba) uses a static permittivity of 7.8 to 15.4 by axis.", "F₂ is taken as no richer than at 1000 K and 1 bar, and all else is at 0 K.", "Only the nearest neighbours are listed, so longer bonds may be left out.", "The remaining notes are on the crystal's structure and ground state.", "The gap in r²SCAN+rVV10 is typically 20 to 30% too narrow, by our tests."], "caution": "Some of these results are doubtful; see the notes after them.", "values": {"host_band_gap_eV": 1.79, "stable_charges": [1, 0, -1], "transition_levels": [{"charges": "+1/0", "above_valence_band_eV": 1.02, "below_conduction_band_eV": 0.78}, {"charges": "0/-1", "above_valence_band_eV": 1.28, "below_conduction_band_eV": 0.51}], "formation_energy_with_fermi_level_at_valence_band_top_eV": {"+1": 0.2, "0": 1.22, "-1": 2.5}, "formation_energy_with_fermi_level_in_mid_gap_eV": 1.1, "growth_for_these_energies": {"favours_the_defect": "most", "chemical_potentials_from_elements_at_0_K_eV": {"F": -3.02, "Se": -0.16}, "in_equilibrium_with": ["the phases into which the crystal would decompose, in its place", "solid As₂S₃ from the Materials Project", "solid As₂Se₂S from our own calculations", "solid AsF₃ from the Materials Project", "solid As₄S₄ from the Materials Project"]}, "unpaired_electrons": {"+1": 0, "0": 1, "-1": 0}, "capture_of_a_carrier": {"charge_before": 0, "captures": "hole", "zero_phonon_line_eV": 1.02, "relaxation_energy_eV": 0.7, "mean_phonon_energy_meV": 14, "huang_rhys_factor": 49.7, "classical_barrier_to_nonradiative_capture_eV": 0.04, "emission_peak_if_radiative_eV": null, "emission_width_at_300_K_eV": null}}, "structure": {"cell": {"a": 4.483, "b": 9.458, "c": 11.921, "beta": 107.48}, "sites": [["As", "4e", 0.053, 0.1288, 0.2785], ["As", "4e", 0.2881, 0.673, 0.9833], ["Se", "4e", 0.1802, 0.0825, 0.6633], ["S", "4e", 0.0602, 0.7044, 0.5987], ["S", "4e", 0.3688, 0.6313, 0.3831]], "relaxed_in": "r²SCAN+rVV10", "starting_structure": "a calculated one from the Alexandria database"}, "ground_state": {"method": "r²SCAN+rVV10", "program": "our DFT code", "energy_above_hull_meV_per_atom": 20, "magnetic_order": "none"}, "notes_on_the_results": {"notes": ["Aligned by the mean electrostatic potential, HSE06's valence-band top lies 0.31 eV below r²SCAN+rVV10's, and its conduction-band bottom 0.25 eV above r²SCAN+rVV10's, whose gap is 1.23 eV with the supercell's settings. Unless it is said below, a deep level stays put while those edges move, so its depth changes by that edge's shift.", "At a charge of +1, it has 1 As at 1.81 Å, where Se had 2 As at 2.45 Å (of which 1 As is now 3.08 Å away), and lies 0.9 Å off the site. At a charge of 0, with one unpaired electron and 57% of the atoms' spin on one As, it has 1 As at 1.83 Å, where Se had 2 As at 2.45 Å (of which 1 As is now 2.94 Å away), and lies 0.7 Å off the site. At a charge of −1, it has 1 As at 1.82 Å, where Se had 2 As at 2.45 Å (of which 1 As is now 3.11 Å away), and lies 0.8 Å off the site.", "These energies put the crystal 12 meV per atom above its competing phases of other formulas, which is within the functional's error, so it is taken as level with them, which narrows the chemical potentials' range or fixes them.", "At a charge of 0 the defect can capture a hole from the valence-band top, which frees 1.02 eV. The atoms then move, by 10.7 amu^½ Å in mass-weighted distance, and give 0.70 eV to phonons, so the emission peaks at 0.32 eV. Of that relaxation, 0.07 eV is the correction for the cell's size, mostly for the ions' polarisation beyond it. The motion and its forces are only those within the cell. By the forces that set off that motion, the phonons' mean energy is 14 meV, and so the Huang–Rhys factor is 50. That makes the band 0.23 eV wide at half its height in the cold, and 0.45 eV at 300 K. The two states' parabolas cross 0.04 eV up, which is the classical barrier to capture without light. Any error in HSE06's gap passes into these energies. Stiff modes rule the phonons' mean energy, so the Huang–Rhys factor is a lower bound. By these energies so much of what the capture frees goes to phonons that it would hardly give light, so its peak and width are only for information. In our tests in GaN, this method's emission peaks were 0.15 to 0.9 eV too low.", "The remaining notes are on the crystal's structure and ground state.", "The crystal lies 20 meV per atom above another structure of this formula, one from our own calculations in space group P2_1/c too but with its atoms arranged differently."]}, "run_times": {"this_property": ["Our DFT code, r²SCAN single point, 2 runs (20 atoms): 12 s (20 k-points) and 32 s (84 k-points) on 4 vCPUs (Intel Xeon 6975P-C).", "Our DFT code, r²SCAN single point with band energies, 2 runs (20 atoms, 20 k-points): 24 s (bands at 19 k-points) and 32 s (bands at 63 k-points) on 4 vCPUs.", "Our DFT code, r²SCAN single point with band energies (20 atoms, 48 k-points, bands at 4 k-points): 7 s on 16 vCPUs (AMD EPYC).", "Our DFT code, HSE06 single point with band energies (20 atoms, 45 k-points, bands at 2 k-points): 4.6 min on 32 vCPUs (AMD EPYC).", "Our DFT code, r²SCAN DFPT Γ-point phonons, permittivity and Born charges with their ground state (20 atoms, 48 k-points, further k-points of its own for the field's response): 8 s on one H100 GPU.", "pydefect, finite-size charge corrections, 17 runs: 2 to 4 s each on 4 vCPUs, summing to 41 s.", "Its runs, timed or not, include those on the perfect crystal, and any on an element, but not those behind its hull of competing phases."]}}